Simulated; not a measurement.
{"material": "amorphous SiO₂/largely crystalline HfO₂ with an oxide layer of 75% Ge and 25% Sc", "family": "dipole layers between amorphous silica and largely crystalline hafnia", "design": {"dopant": "Ge", "codopant": "Sc", "share": 25}, "added_cations_1e14_per_cm2": {"Ge": 5.44, "Sc": 1.81}, "method": "Learned potentials made this structure. NEP89 quenched the two films, and PET-MAD relaxed them, and then, with every mass set to 25 u, melted the middle of the stack at 5000 K, held it at 3200 K for 4.5 ps, cooled it to 1400 K in 9 ps and then to 100 K, and relaxed it. r²SCAN at 500 eV (PAW, Γ point, dipole correction) then relaxed it for up to 12 steps, towards 0.12 eV/Å. Atoms tagged 0 stayed where the potentials put them, and those tagged 2 moved as one body. The undoped stacks' and crystalline oxides' values were calculated beforehand in the DFT code, with the same PAW files. A threshold shift is the vacuum step of a blank, which is the same stack with a layer of HfO₂, less this stack's.", "check_against_measurements": "This method missed its check: for six elements, differences between mean shifts were 0.32 V off, where 0.25 was allowed and predicting no change gives 0.44. That supports a large change's direction, and not its size. The other quantities are unchecked. No measured shift was compared for Ge. Measured with Sc alone, in other stacks: −0.05 V for a whole film of its oxide, with fixed charge taken out (Adachi et al., ECS Transactions 11(4), 157, 2007).", "limits": "There is no silicon channel, gate metal or fixed charge, and the layer was put at the interface by hand. The potentials have no explicit long-range electrostatics. PET-MAD's energies favour large dipoles more than r²SCAN's do, so it probably exaggerates differences between layers. The slab's free faces can set its gap. The melt's height is fixed by an assumed volume for each oxide, which the added thickness mostly repeats.", "note": "This is one small glass. Its step scatters from glass to glass by 0.6 to 1.2 V, depending on the layer, so only the mean of many is a prediction. A state's shares are as the DFT code divides it among the atoms, and another division would give other shares.", "zero_of_the_shifts": "The blank only adds HfO₂ to HfO₂, which should shift nothing, yet its vacuum step lies 0.26 ± 0.05 V from that of the stack with no layer, for an unknown cause. So the zero of these shifts is unsure by about that much, and those from the blank were mostly more negative than the measured ones. This layer's mean shift is negative from the blank and positive from the stack with no layer, so the calculation doesn't show which way it moves a threshold.", "threshold_shift_of_all_cells_V": {"mean": -0.176, "standard_error": 0.079, "cells": 125, "mean_from_the_stack_with_no_layer": 0.093}, "r2SCAN": {"vacuum_step_hafnia_less_silica_eV": -1.058, "slab_gap_eV": 3.881, "highest_filled_state_shares": {"O": 0.95, "Si": 0.0, "Hf": 0.05, "Ge": 0.0, "Sc": 0.0}, "lowest_empty_state_shares": {"O": 0.56, "Si": 0.02, "Hf": 0.07, "Ge": 0.24, "Sc": 0.11}, "threshold_shift_V": -0.764, "largest_force_left_eV_per_angstrom": 0.071, "dopants": {"Ge": {"effective_coordination_number": 4.32, "oxygen_bond_angstrom": 1.786, "share_of_its_oxygens_on_Si": 0.41, "share_of_its_oxygens_on_Hf": 0.45}, "Sc": {"effective_coordination_number": 4.63, "oxygen_bond_angstrom": 2.069, "share_of_its_oxygens_on_Si": 0.3, "share_of_its_oxygens_on_Hf": 0.5}}, "Si_O_Si_bridges": 42, "oxygens_on_one_Si": 12, "O_O_bonds": 0}, "structure_from_the_learned_potentials": {"cell_angstrom": [10.5, 10.5, 29.0], "elements": "O O Si O O O O O O Si Si Si Si O O Si O Si O O O Si Si O O Si O O Si O O O O Si O Si Si O O Si O O O O O O O O Si O O O Si O O O O Si Si Si Si O Si Si O O O O O Si O O Hf O O Hf O Hf Hf O O O Hf Hf O O Hf O Hf O Hf O O O Hf O Hf O O O O O Hf O O O O O O O O O O O O O O O O Hf O O Hf Hf O O O Hf O O Hf Hf O O O Hf O O Hf Hf O Hf Hf Hf O O O O Ge O Ge O O O Sc Ge Ge O O Ge Ge O O O O Sc O", "tags": "11001001010010001110111011101010100111100110100101100101011000010011101021212121212121112222221211111221222211121111211111121122221122221221212211111111111111111111111", "positions_angstrom": [[0.767, 4.336, 12.44], [4.369, 8.683, 9.891], [0.344, 5.976, 6.215], [9.718, 9.804, 5.403], [4.354, 2.696, 10.596], [4.152, 6.838, 7.902], [7.251, 0.693, 5.288], [9.114, 7.153, 10.899], [0.529, 8.757, 7.522], [7.104, 10.445, 12.444], [0.458, 9.596, 8.894], [3.5, 6.407, 6.475], [0.844, 5.903, 12.783], [6.832, 5.11, 6.765], [0.654, 3.058, 7.946], [5.507, 4.121, 6.633], [7.029, 0.196, 9.675], [9.355, 8.726, 11.235], [7.894, 5.619, 9.16], [6.113, 8.684, 7.907], [0.914, 2.39, 10.67], [5.399, 3.596, 9.721], [7.717, 6.434, 10.542], [4.323, 5.068, 6.018], [1.614, 8.963, 9.923], [1.577, 8.347, 11.447], [0.424, 4.516, 15.499], [5.189, 3.599, 8.141], [0.228, 2.067, 9.23], [5.562, 2.706, 5.761], [4.12, 4.496, 12.53], [8.28, 10.356, 7.491], [7.729, 1.279, 11.782], [6.818, 10.139, 8.174], [4.544, 0.043, 5.371], [1.133, 2.756, 12.258], [4.152, 2.89, 12.21], [5.708, 9.743, 11.937], [9.574, 9.426, 9.775], [5.759, 1.071, 5.925], [3.595, 9.379, 7.522], [4.776, 7.234, 12.055], [6.851, 2.927, 9.95], [9.48, 6.137, 7.144], [2.672, 2.384, 12.597], [8.721, 3.647, 7.495], [3.735, 7.748, 5.513], [2.739, 8.593, 12.537], [0.486, 8.895, 5.888], [9.154, 1.951, 9.59], [6.678, 7.688, 10.391], [1.92, 6.02, 6.692], [4.563, 8.34, 8.326], [7.23, 5.608, 11.887], [1.916, 9.595, 5.443], [5.311, 5.122, 10.266], [0.292, 7.362, 5.318], [5.41, 8.41, 11.076], [7.712, 1.606, 10.198], [8.717, 0.44, 6.019], [3.476, 9.358, 5.893], [0.119, 4.393, 5.736], [10.071, 3.192, 6.73], [0.259, 1.098, 14.784], [9.642, 1.796, 6.018], [0.574, 0.648, 8.518], [6.628, 1.102, 16.26], [0.212, 8.97, 12.073], [5.438, 2.28, 12.983], [8.234, 5.179, 7.632], [8.185, 9.271, 12.194], [5.866, 0.78, 7.521], [6.599, 5.886, 22.186], [6.761, 5.625, 19.982], [4.85, 6.999, 21.895], [3.633, 7.445, 13.916], [6.597, 4.513, 23.658], [4.912, 3.926, 19.667], [1.351, 3.222, 23.286], [4.873, 7.854, 18.56], [3.1, 4.513, 23.657], [6.808, 0.303, 19.826], [8.35, 8.472, 23.282], [3.003, 1.459, 18.449], [1.352, 9.727, 21.699], [8.574, 0.154, 17.789], [8.457, 4.226, 19.556], [10.04, 0.413, 19.992], [3.098, 5.886, 22.183], [3.099, 9.763, 23.658], [10.1, 0.639, 22.182], [10.1, 4.515, 23.659], [3.1, 2.072, 23.712], [6.6, 7.322, 23.711], [1.271, 9.578, 19.616], [1.351, 4.477, 21.702], [10.141, 6.908, 18.435], [10.154, 5.65, 20.019], [1.709, 0.457, 15.106], [3.09, 3.09, 19.911], [10.086, 8.378, 19.828], [8.348, 4.477, 21.703], [8.35, 3.222, 23.285], [1.291, 5.53, 17.871], [10.1, 2.074, 23.71], [3.099, 7.322, 23.708], [4.85, 1.75, 21.895], [10.1, 7.325, 23.71], [6.265, 6.266, 16.427], [3.665, 0.015, 17.242], [6.873, 0.335, 14.016], [8.348, 9.727, 21.698], [6.57, 3.47, 15.236], [8.088, 7.907, 18.429], [4.885, 2.289, 18.281], [2.894, 0.309, 20.042], [8.349, 7.001, 21.894], [4.764, 5.225, 18.222], [0.266, 1.951, 13.375], [6.778, 1.573, 18.253], [1.665, 7.951, 18.53], [1.16, 0.252, 18.021], [10.221, 1.64, 18.194], [6.599, 0.636, 22.185], [9.676, 10.424, 14.699], [2.927, 5.723, 20.02], [10.099, 9.765, 23.651], [1.351, 8.472, 23.282], [4.849, 9.724, 21.701], [1.351, 1.754, 21.895], [8.426, 9.591, 19.559], [1.42, 4.215, 19.559], [4.851, 4.475, 21.7], [6.6, 2.072, 23.711], [6.6, 9.763, 23.657], [4.85, 8.47, 23.284], [8.422, 2.818, 17.861], [8.349, 1.753, 21.894], [3.099, 0.636, 22.186], [3.288, 6.734, 18.273], [1.349, 7.002, 21.893], [6.421, 6.714, 18.302], [10.099, 5.887, 22.186], [4.851, 3.221, 23.284], [9.989, 6.579, 13.385], [1.368, 6.704, 11.471], [1.469, 2.768, 18.025], [2.984, 6.585, 16.169], [9.182, 6.94, 14.879], [5.448, 6.029, 13.948], [1.381, 5.871, 15.949], [8.797, 5.34, 17.834], [3.945, 9.057, 14.91], [6.775, 3.066, 19.739], [9.187, 3.906, 16.183], [3.356, 0.083, 15.556], [5.874, 1.805, 14.704], [10.152, 3.093, 19.721], [4.181, 1.54, 15.054], [6.484, 5.232, 15.098], [5.45, 5.534, 12.024], [10.133, 2.026, 16.038], [1.928, 6.233, 14.013], [8.075, 8.185, 15.177], [10.46, 7.075, 16.18], [8.08, 10.122, 15.667], [8.284, 5.361, 14.946]]}, "structure_after_r2SCAN": {"cell_angstrom": [10.5, 10.5, 29.0], "elements": "O O Si O O O O O O Si Si Si Si O O Si O Si O O O Si Si O O Si O O Si O O O O Si O Si Si O O Si O O O O O O O O Si O O O Si O O O O Si Si Si Si O Si Si O O O O O Si O O Hf O O Hf O Hf Hf O O O Hf Hf O O Hf O Hf O Hf O O O Hf O Hf O O O O O Hf O O O O O O O O O O O O O O O O Hf O O Hf Hf O O O Hf O O Hf Hf O O O Hf O O Hf Hf O Hf Hf Hf O O O O Ge O Ge O O O Sc Ge Ge O O Ge Ge O O O O Sc O", "tags": "11001001010010001110111011101010100111100110100101100101011000010011101021212121212121112222221211111221222211121111211111121122221122221221212211111111111111111111111", "positions_angstrom": [[0.876, 4.257, 12.346], [4.395, 8.638, 9.9], [0.344, 5.976, 6.215], [9.718, 9.804, 5.403], [4.417, 2.638, 10.582], [4.152, 6.838, 7.902], [7.251, 0.693, 5.288], [9.195, 7.112, 10.84], [0.529, 8.757, 7.522], [7.181, 10.38, 12.39], [0.458, 9.596, 8.894], [3.5, 6.407, 6.475], [0.954, 5.823, 12.676], [6.832, 5.11, 6.765], [0.654, 3.058, 7.946], [5.507, 4.121, 6.633], [7.048, 0.203, 9.664], [9.427, 8.674, 11.221], [7.91, 5.592, 9.152], [6.113, 8.684, 7.907], [1.021, 2.321, 10.629], [5.433, 3.566, 9.712], [7.782, 6.413, 10.526], [4.323, 5.068, 6.018], [1.639, 8.955, 9.89], [1.65, 8.289, 11.396], [0.569, 4.337, 15.384], [5.189, 3.599, 8.141], [0.263, 2.063, 9.224], [5.562, 2.706, 5.761], [4.197, 4.422, 12.52], [8.28, 10.356, 7.491], [7.809, 1.23, 11.759], [6.818, 10.139, 8.174], [4.544, 0.043, 5.371], [1.239, 2.676, 12.213], [4.24, 2.818, 12.199], [5.772, 9.698, 11.902], [9.592, 9.428, 9.784], [5.759, 1.071, 5.925], [3.595, 9.379, 7.522], [4.871, 7.168, 12.043], [6.896, 2.922, 9.941], [9.48, 6.137, 7.144], [2.767, 2.292, 12.582], [8.721, 3.647, 7.495], [3.735, 7.748, 5.513], [2.812, 8.496, 12.492], [0.486, 8.895, 5.888], [9.198, 1.972, 9.605], [6.741, 7.663, 10.37], [1.92, 6.02, 6.692], [4.563, 8.34, 8.326], [7.312, 5.558, 11.846], [1.916, 9.595, 5.443], [5.337, 5.086, 10.263], [0.292, 7.362, 5.318], [5.464, 8.358, 11.061], [7.755, 1.601, 10.189], [8.717, 0.44, 6.019], [3.476, 9.358, 5.893], [0.119, 4.393, 5.736], [10.071, 3.192, 6.73], [0.394, 0.953, 14.674], [9.642, 1.796, 6.018], [0.574, 0.648, 8.518], [6.777, 0.967, 16.198], [0.288, 8.892, 12.049], [5.534, 2.211, 12.958], [8.234, 5.179, 7.632], [8.252, 9.198, 12.178], [5.866, 0.78, 7.521], [6.788, 5.635, 22.06], [6.931, 5.402, 19.859], [5.039, 6.749, 21.769], [3.73, 7.335, 13.865], [6.786, 4.262, 23.532], [5.078, 3.725, 19.538], [1.54, 2.972, 23.16], [5.022, 7.661, 18.449], [3.29, 4.263, 23.53], [6.99, 0.08, 19.736], [8.539, 8.222, 23.156], [3.18, 1.26, 18.344], [1.542, 9.477, 21.573], [8.74, -0.05, 17.677], [8.633, 4.008, 19.432], [10.224, 0.197, 19.871], [3.288, 5.635, 22.057], [3.288, 9.512, 23.532], [10.289, 0.389, 22.056], [10.289, 4.265, 23.532], [3.289, 1.822, 23.586], [6.789, 7.072, 23.584], [1.458, 9.37, 19.487], [1.54, 4.226, 21.576], [10.323, 6.703, 18.328], [10.34, 5.434, 19.896], [1.862, 0.341, 14.97], [3.263, 2.871, 19.804], [10.272, 8.174, 19.693], [8.537, 4.227, 21.577], [8.539, 2.971, 23.159], [1.476, 5.325, 17.736], [10.289, 1.824, 23.584], [3.288, 7.071, 23.582], [5.039, 1.5, 21.769], [10.289, 7.075, 23.584], [6.472, 6.107, 16.34], [3.829, -0.177, 17.127], [6.985, 0.248, 13.965], [8.537, 9.476, 21.572], [6.779, 3.332, 15.157], [8.248, 7.685, 18.355], [5.058, 2.092, 18.189], [3.082, 0.085, 19.915], [8.538, 6.751, 21.768], [4.943, 5.019, 18.076], [0.356, 1.85, 13.296], [6.945, 1.373, 18.186], [1.857, 7.736, 18.43], [1.329, 0.044, 17.897], [10.396, 1.438, 18.078], [6.788, 0.386, 22.059], [9.824, 10.27, 14.587], [3.125, 5.485, 19.885], [10.288, 9.515, 23.525], [1.54, 8.222, 23.156], [5.038, 9.473, 21.575], [1.54, 1.503, 21.769], [8.612, 9.378, 19.442], [1.603, 3.996, 19.436], [5.04, 4.224, 21.574], [6.79, 1.822, 23.585], [6.789, 9.513, 23.531], [5.039, 8.219, 23.158], [8.583, 2.618, 17.765], [8.538, 1.503, 21.768], [3.288, 0.386, 22.06], [3.464, 6.521, 18.14], [1.538, 6.752, 21.767], [6.572, 6.528, 18.212], [10.288, 5.637, 22.06], [5.04, 2.971, 23.158], [10.097, 6.489, 13.274], [1.459, 6.641, 11.368], [1.647, 2.566, 17.906], [3.139, 6.429, 16.034], [9.33, 6.815, 14.792], [5.591, 5.907, 13.897], [1.53, 5.689, 15.829], [8.995, 5.128, 17.709], [4.108, 8.962, 14.79], [6.946, 2.858, 19.646], [9.325, 3.736, 16.076], [3.499, -0.031, 15.45], [6.014, 1.701, 14.661], [10.328, 2.88, 19.602], [4.322, 1.454, 15.039], [6.664, 5.09, 14.999], [5.535, 5.461, 12.008], [10.282, 1.849, 15.948], [2.029, 6.124, 13.911], [8.213, 8.046, 15.117], [10.629, 6.909, 16.078], [8.226, 9.989, 15.578], [8.458, 5.224, 14.84]]}, "run_times": ["melt and quench of 2 cells with the learned potential PET-MAD, 64 runs (167 atoms): 2,068 to 11,118 s each on 4 vCPUs (AMD EPYC, Intel Xeon).", "r²SCAN relaxation, 128 runs (167 atoms): 99 to 1,210 s each on 16 vCPUs (AMD EPYC, Intel Xeon).", "HSE06 single point, 4 runs (167 atoms): 429 to 736 s each on 16 vCPUs (AMD EPYC)."]}